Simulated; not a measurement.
{"formula": "K2LiAsBr6", "space_group": "R-3", "property": "spin–orbit splittings at the band edges", "method": {"name": "r²SCAN with spin–orbit coupling", "program": "dft", "known_error": "In our tests on 11 semiconductors with no atom heavier than tellurium, r²SCAN's split-off energies were typically 5% under the measured ones (in Carrier and Wei, arXiv:cond-mat/0403409), while its gaps are usually too narrow, and its spin splittings have had only one test against measurement (Sakano et al., arXiv:1205.3005)."}, "notes": ["The bands, and so the gap, were made self-consistent with spin–orbit coupling, with no atom moved.", "The crystal has an inversion, which with time reversal keeps every level twofold, so no band's spins are split.", "Coordinates of k are in the reciprocal axes of the conventional cell.", "The remaining notes are on the crystal's structure and ground state.", "The gap of a halide in r²SCAN+rVV10 is typically 25 to 35% too narrow, by our tests."], "structure": {"cell": {"a": 7.52, "c": 17.76}, "sites": [["K", "6c", 0, 0, 0.2483], ["Li", "3a", 0, 0, 0], ["As", "3b", 0, 0, 0.5], ["Br", "18f", 0.0074, 0.4365, 0.2508]], "relaxed_in": "r²SCAN+rVV10", "starting_structure": "a calculated one from the Alexandria database"}, "values": {"r²SCAN_gap_without_the_coupling_eV": 2.83, "r²SCAN_gap_with_the_coupling_eV": 2.78, "valence_top_at": "zone-boundary point k = (0, 0.5, 1)", "conduction_bottom_at": "zone-boundary point k = (0.5, 0, 0.5)", "valence_spin_splitting_meV": 0, "valence_spin_splitting_coefficient_α_eV_Å": 0, "conduction_spin_splitting_meV": 0, "conduction_spin_splitting_coefficient_α_eV_Å": 0}, "ground_state": {"method": "r²SCAN+rVV10", "program": "dft", "energy_above_hull_meV_per_atom": 30, "magnetic_order": "none"}, "notes_on_the_results": {"notes": ["Without the coupling, neither edge is a threefold level that lies clear of the other bands, so no split-off energy is given.", "The remaining notes are on the crystal's structure and ground state.", "The crystal's relaxation began in space group R3 with 10 atoms in the primitive cell, and ended within 0.03 Å of the higher symmetry of space group R-3."]}, "run_times": {"this_property": ["r²SCAN single point, 2 runs (10 atoms): 11 s (3×3×3 k-mesh) and 18 s (5×5×5 k-mesh) on 4 vCPUs (Intel Xeon).", "r²SCAN single point with band energies, 2 runs (10 atoms, 3×3×3 k-mesh): 13 s (bands at 42 k-points) and 20 s (bands at 17 k-points) on 4 vCPUs (Intel Xeon).", "r²SCAN+SOC single point with band energies (10 atoms, 3×3×3 k-mesh, with a search for the band edges over many further k-points): 5 s on 16 vCPUs (AMD EPYC).", "Together these used 5.5 vCPU-minutes."]}}